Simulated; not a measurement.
{"formula": "K2Cu(SO4)2·6H2O", "space_group": "P2_1/c", "property": "orbital make-up of the electronic states", "method": {"name": "r²SCAN+U (U = 3 eV on Cu), with Löwdin's projections of the states", "program": "our DFT code", "known_error": "In our tests on eleven compounds of Cr to Ni, VASP's U, which acts on other orbitals than our DFT code's, gave the d states 1 to 9 points more of the valence edge, in one made the lowest empty state another band's, and moved the d states' centre up by up to 0.4 eV and the anion's p down by up to 0.6 in the five where those were compared, while another choice of orbitals often changes a share by 10 to 60% of itself."}, "notes": ["Our DFT code projects the states on free atoms' orbitals, made orthogonal by Löwdin's method, and our own script averages over energy, so counts and shares are approximate.", "A shell's centre is the mean energy of the middle 80% of its filled states, over all its element's atoms, and its marks are the means around their 10% and 90% points. Its count includes its share of the bonds, so a formally empty shell has one too.", "What a shell has below the lowest energy that is counted, as in the 2s bands of N, O and F, is left out, so its count can be short.", "Energies are from the valence-band top, and states are counted down to −12 eV, or −17 for K 3p. A shell may have gaps between its marks, so its centre is a mean and needn't be a level. Weight in a distant band can pull a mark far out, and the centre too.", "The U lowers the filled states of the shell that it acts on and raises the empty ones, so these figures depend on its size.", "The shares of the highest filled and the lowest empty state are means over any states that are degenerate with them. Those within 0.3 eV can differ, since a flatter band nearby can outweigh that state.", "The rest of the states lies in shells that aren't named, such as most elements' outer s, or in no orbital, as between the atoms. Most metals' empty p shells aren't projected on, so their neighbours' counts and shares take in part of that weight.", "The remaining notes are on the crystal's structure and ground state.", "In our tests on ten oxides and oxychlorides of divalent Cu, the gap in r²SCAN with a U missed measured ones by 0.4 eV on average, and was from 1.0 too narrow to 0.4 too wide.", "r²SCAN+U can choose the wrong magnetic order, or give one to a crystal that really has none."], "caution": "The crystal's structure or ground state is in some doubt; see the notes after the results.", "values": {"filled_shells": {"K 3p": {"electrons_per_atom": 6.0, "centre_eV": -11.26, "lower_mark_eV": -11.3, "upper_mark_eV": -11.2}, "Cu 3d": {"electrons_per_atom": 9.2, "centre_eV": -3.05, "lower_mark_eV": -5.3, "upper_mark_eV": -1.0}, "H 1s": {"electrons_per_atom": 0.4, "centre_eV": -7.2, "lower_mark_eV": -8.6, "upper_mark_eV": -4.3}, "S 3p": {"electrons_per_atom": 1.2, "centre_eV": -5.95, "lower_mark_eV": -7.3, "upper_mark_eV": -4.2}, "O 2p": {"electrons_per_atom": 5.0, "centre_eV": -3.33, "lower_mark_eV": -7.4, "upper_mark_eV": -0.5}}, "shares_within_0.3_eV_of_the_valence_band_top_percent": {"O 2p": 56, "Cu 3d": 41, "the rest": 3}, "shares_within_0.3_eV_of_the_conduction_band_bottom_percent": {"Cu 3d": 74, "O 2p": 20, "the rest": 5}, "shares_of_the_highest_filled_state_percent": {"O 2p": 59, "Cu 3d": 39, "the rest": 3}, "shares_of_the_lowest_empty_state_percent": {"Cu 3d": 75, "O 2p": 19, "the rest": 5}, "other_spins_edge_below_the_valence_band_top_eV": 0.3, "other_spins_edge_above_the_conduction_band_bottom_eV": 2.74, "top_and_bottom_have_opposite_spins": false}, "structure": {"cell": {"a": 6.15, "b": 12.008, "c": 9.016, "beta": 104.13}, "sites": [["K", "4e", 0.3422, 0.1547, 0.6229], ["Cu", "2a", 0, 0, 0], ["H", "4e", -0.0023, 0.1947, 0.8381], ["H", "4e", 0.0767, 0.6028, 0.7859], ["H", "4e", 0.0872, 0.1238, 0.243], ["H", "4e", 0.3169, 0.0884, 0.2065], ["H", "4e", 0.3184, 0.6415, 0.5326], ["H", "4e", 0.3266, 0.5582, 0.398], ["S", "4e", 0.2807, 0.6339, 0.0992], ["O", "4e", 0.0359, 0.1201, 0.809], ["O", "4e", 0.0541, 0.6658, 0.1155], ["O", "4e", 0.1633, 0.1141, 0.16], ["O", "4e", 0.2637, 0.5715, 0.956], ["O", "4e", 0.2879, 0.5638, 0.4978], ["O", "4e", 0.3936, 0.5619, 0.2301], ["O", "4e", 0.4196, 0.7354, 0.101]], "relaxed_in": "r²SCAN+U (U = 3 eV on Cu)", "starting_structure": "a measured one from the Crystallography Open Database"}, "ground_state": {"method": "r²SCAN+U", "program": "our DFT code", "energy_above_hull_meV_per_atom": 0, "magnetic_order": "ferromagnetic", "kind_of_order_is_decided_in_this_method": false}, "notes_on_the_results": {"notes": ["The highest energy at which K 3p holds most of the states is −11.18 eV, and the next band begins 1.75 eV above that.", "The remaining notes are on the crystal's structure and ground state.", "The magnetic order is undecided, since the lowest states are too close to rank with confidence.", "The gap depends on the order: in r²SCAN+U and on the same k-points, another state, with opposed spins and no net moment, has a gap that is 0.06 eV wider.", "The electrons with a U may settle in several states, and this is the lowest that a search found in this cell."]}, "run_times": {"this_property": ["Our DFT code, r²SCAN+U single point with density of states (62 atoms, 45 k-points, 350-point k-mesh for the density of states, spin-polarised): 6.3 min on 16 vCPUs (Intel Xeon)."]}}